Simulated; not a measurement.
{"formula": "Zn4As2Se", "space_group": "Cmcm", "property": "relaxed structure and formation energy", "method": {"name": "r²SCAN", "program": "dft", "known_error": "On compounds other than oxides and halides in our tests, it missed measured formation enthalpies by 0.06 eV per atom and volumes by 1.6% on average. Its competing phases and elements may have used any of our builds. Put on one zero, their energies agreed within 0.13 meV per atom in nine of ten, but about one magnetic run in fifty ended in another state."}, "notes": ["A learned potential took the relaxation's first steps, and DFT finished it. No distortion of lower symmetry was looked for, except any that an order of spins or orbitals brings, so the crystal may be unstable against one.", "The hull is built from a list of measured and predicted phases of these elements, in the same method. Most of those were relaxed by a learned potential and then loosely by DFT, which in a few left the potential's cell as it was.", "A label such as Zn1 counts that element's sites, in the structure's order.", "Our list of phases has no other structure of this formula, so none was compared."], "caution": "Some of these results are doubtful; see the notes after them.", "structure": {"cell": {"a": 6.636, "b": 11.193, "c": 7.981}, "sites": [["Zn", "8f", 0, 0.2187, 0.0043], ["Zn", "8g", 0.2437, 0.9915, 0.25], ["As", "4a", 0, 0, 0], ["As", "4c", 0, 0.336, 0.25], ["Se", "4c", 0, 0.6641, 0.25]], "relaxed_in": "r²SCAN", "before_relaxation": {"source": "a calculated one from the Alexandria database", "space_group": "Cmcm", "cell": {"a": 6.719, "b": 11.325, "c": 8.105}, "sites": [["Zn", "8f", 0, 0.2194, 0.0039], ["Zn", "8g", 0.2426, 0.9912, 0.25], ["As", "4a", 0, 0, 0], ["As", "4c", 0, 0.3362, 0.25], ["Se", "4c", 0, 0.6634, 0.25]]}}, "values": {"formation_energy_eV_per_atom": -0.302, "energy_above_hull_meV_per_atom": 99, "cohesive_energy_eV_per_atom": 2.32, "band_gap_eV": 0.69, "gap_is_direct": false, "least_direct_gap_eV": 0.77, "density_g_per_cm3": 5.49, "volume_Å3_per_atom": 21.17, "magnetic_order": "none", "dimensions_of_bonding": 3, "is_polar": false, "nearest_neighbours_Å": {"Zn–As": 2.36, "Zn–Se": 2.42}, "neighbours": {"Zn1": "2 As at 2.36 and 2.45 Å and 1 Se at 2.42 Å [ZnAs₂Se trigonal plane]", "Zn2": "3 As (1 at 2.43 and 2 at 2.57 Å) and 1 Se at 2.57 Å [ZnAs₃Se tetrahedron, angles 94 to 118°]", "As1": "6 Zn (2 at 2.45 and 4 at 2.57 Å)", "As2": "4 Zn (2 at 2.36 and 2 at 2.43 Å)", "Se": "4 Zn (2 at 2.42 and 2 at 2.57 Å)"}, "shortest_distances_of_other_pairs_Å": {"Zn–Zn": 3.23}, "lowest_mixture_of_other_formulas": [{"formula": "Zn3As2", "space_group": "I4_1/acd", "share_of_atoms": 0.714, "formation_energy_eV_per_atom": -0.221, "structure_is_from": "the Materials Project"}, {"formula": "ZnSe", "space_group": "F-43m", "share_of_atoms": 0.286, "formation_energy_eV_per_atom": -0.851, "structure_is_from": "the Materials Project"}], "energy_above_that_mixture_meV_per_atom": 99}, "notes_on_the_results": {"notes": ["With a gap as narrow as this crystal's, r²SCAN can put the wrong valley lowest, as it does in Ge.", "Through its 2 As and 1 Se, Zn1 shares corners with 11 Zn (Zn–As/Se–Zn 89 to 180°). Through its 3 As and 1 Se, Zn2 shares edges with 2 Zn, and corners with 12 Zn (Zn–As/Se–Zn 89 to 180°).", "The formation energy is relative to hcp Zn, black As (not its usual form) and trigonal Se.", "No moments survive from a start with parallel spins.", "The band gap is indirect, from Γ to a point near k = (0.27, 1, 0). The least direct gap lies at Γ. Here k is in the reciprocal axes of the conventional cell.", "At its size, the gap in r²SCAN is typically 20 to 40% too narrow, by our tests, and can be under half the real one."]}, "run_times": {"relaxation_and_ground_state": ["The learned potential PET-MAD, first guess at the structure, which DFT may not use (14 atoms): 14 s on 4 vCPUs (AMD EPYC).", "r²SCAN single point, 3 runs (14 atoms): from 18 s (36 k-points, spin-polarised) to 28 s (192 k-points) on 4 vCPUs (AMD EPYC), summing to 67 s.", "r²SCAN relaxation (14 atoms, 60 k-points, 6 steps): 9 s on 16 vCPUs (AMD EPYC).", "r²SCAN single point with band energies (14 atoms, 96 k-points, bands at 92 k-points): 16 s on 16 vCPUs (AMD EPYC).", "r²SCAN single point with band energies, 2 runs (14 atoms, 96 k-points): 17 s (bands at 11 k-points) and 17 s (bands at 7 k-points) on 4 vCPUs (AMD EPYC).", "Together these used 14 vCPU-minutes."]}}